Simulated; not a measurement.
{"formula": "BePuO4(OH)", "space_group": "C2/c", "property": "magnetic ground state among collinear orders", "method": {"name": "r²SCAN", "program": "dft", "known_error": "On compounds of Ce, Yb and the actinides in our tests, it told rightly whether a magnet has a net moment or is an antiferromagnet in 29 of 41, and gave moments to 30 of 43 that have no magnetic order."}, "notes": ["The moments are spins alone, and a site's is that within a sphere whose radius is about 0.4 of its atom's shortest bond.", "A label such as O2 counts that element's sites, in the structure's order.", "The values with spin–orbit coupling rest on a further run, with no atom moved and the spins started along c. All the others leave it out. A small change in an actinide's spin doesn't show that the coupling matters little.", "A partly filled 5f shell has several states in r²SCAN, and a calculation can end in one that is up to 0.1 eV per atom above the lowest, with another gap and another ranking of the magnetic orders.", "The moments on plutonium are the spins alone, without the orbital moment, which opposes the spin and is usually as large or larger. The real moments on plutonium, and their order, may be quite different, or they may vanish.", "r²SCAN puts the filled 5f levels of plutonium too high and the empty ones too low, so the real gap may be much wider than r²SCAN's, as it was by 1.5 to 2 eV in our tests of three dioxides.", "With spin–orbit coupling a gap in r²SCAN is usually too narrow, so it needn't be nearer the real one than the gap without."], "caution": "Some of these results are doubtful; see the notes after them.", "structure": {"cell": {"a": 7.632, "b": 7.241, "c": 7.555, "beta": 113.14}, "sites": [["Be", "4e", 0, 0.1148, 0.25], ["Pu", "4c", 0.25, 0.25, 0], ["O", "4e", 0, 0.6266, 0.25], ["O", "8f", 0.1061, 0.2532, 0.1555], ["O", "8f", 0.1566, 0.0131, 0.9152], ["H", "4e", 0, 0.4923, 0.25]], "relaxed_in": "r²SCAN", "starting_structure": "a calculated one from the Alexandria database"}, "values": {"magnetic_order": "antiferromagnetic", "kind_of_order_is_decided_in_this_method": true, "net_moment_μB_per_formula_unit": 0.0, "site_moments_μB": {"Pu": [1.01, -1.01], "O2": [0.05, -0.05], "O3": [0.05, -0.05]}, "with_spin_orbit": {"sizes_of_spin_moments_μB": {"Pu": 0.94}}, "without_it_on_the_same_k_points": {"sizes_of_spin_moments_μB": {"Pu": 1.01}}, "list_of_orders": [{"order": "the ground state's order (spins opposed in all of the Pu–Pu pairs at 4.18 Å, all at 5.23 Å and none at 5.26 Å)", "energy_meV_per_magnetic_atom": -3.4}, {"order": "spins opposed in all of the Pu–Pu pairs at 4.18 Å, none at 5.23 Å and all at 5.26 Å", "energy_meV_per_magnetic_atom": -3.3}, {"order": "spins opposed in all of the Pu–Pu pairs at 4.18 Å, half at 5.23 Å and half at 5.26 Å", "energy_meV_per_magnetic_atom": -2.1}, {"order": "spins opposed in half of the Pu–Pu pairs at 4.18 Å, half at 5.23 Å and all at 5.26 Å", "energy_meV_per_magnetic_atom": -1.8}, {"order": "parallel spins", "energy_meV_per_magnetic_atom": 0}]}, "ground_state": {"method": "r²SCAN", "program": "dft", "energy_above_hull_meV_per_atom": 159}, "notes_on_the_results": {"notes": ["By their coarse meshes of k-points, the list's energies can be several meV off.", "Spins are opposed in all of the Pu–Pu pairs at 4.18 Å and in all at 5.23 Å. The spins form alternating (001) layers, 3.5 Å apart.", "This is the lowest state found from nine collinear starts. The list's distances and energies, per Pu, are from rougher runs with fewer k-points, on the structure relaxed from parallel spins. With the full k-points, and relaxed only where that promised a gain, this state lies 3.4 meV per Pu below parallel spins. Relaxing this order promised next to no gain, so its structure is the one to which the parallel start relaxed. The list leaves out further states, from −1.7 up."]}}